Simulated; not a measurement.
{"formula": "Sr3AcSb2N", "space_group": "Immm", "property": "band gap", "method": {"name": "HSE06, without phonons or spin–orbit coupling, but for the values that name the coupling", "program": "dft", "known_error": "In our tests on 150 semiconductors to which it gave 1 to 4 eV, HSE06 missed the measured gap by 0.3 eV on average, and was up to about 1 eV too narrow in ionic ones."}, "notes": ["The change that spin–orbit coupling makes to the gap is from HSE06 made self-consistent with it.", "In our tests on 16 gaps under 4 eV, HSE06 with the coupling was 0.2 eV narrower than measured on average, and it can be 1 eV narrower in an ionic crystal.", "Coordinates of k are in the reciprocal axes of the conventional cell."], "structure": {"cell": {"a": 5.106, "b": 5.108, "c": 17.133}, "sites": [["Sr", "2a", 0, 0, 0], ["Sr", "4j", 0.5, 0, 0.3334], ["Ac", "2c", 0.5, 0.5, 0], ["Sb", "4j", 0.5, 0, 0.1385], ["N", "2d", 0.5, 0, 0.5]], "relaxed_in": "r²SCAN+rVV10", "starting_structure": "a calculated one from the Alexandria database"}, "values": {"band_gap_eV": 1.04, "gap_type": "indirect", "valence_top_at": "Γ", "conduction_bottom_at": "zone-boundary point k = (0, 0, 1)", "least_direct_gap_eV": 1.08, "least_direct_gap_at": "zone-boundary point k = (0, 0, 1)", "band_gap_with_spin_orbit_eV": 0.92, "least_direct_gap_with_spin_orbit_eV": 1.05}, "ground_state": {"method": "r²SCAN+rVV10", "program": "dft", "energy_above_hull_meV_per_atom": 0, "band_gap_eV": 0.52, "band_gap_with_spin_orbit_eV": 0.51, "magnetic_order": "none"}, "run_times": {"this_property": ["HSE06 single point with band energies, 2 runs (7 atoms, bands at 1 k-point): 9 s (25 k-points) and 16 s (64 k-points) on 16 vCPUs (AMD EPYC).", "HSE06+SOC single point with band energies (7 atoms, 25 k-points, bands at 1 k-point): 4.9 min on 32 vCPUs (Intel Xeon).", "Together these used 2.7 vCPU-hours."]}}